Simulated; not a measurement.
{"formula": "CaNi7O12", "space_group": "Im-3", "property": "electric field gradients and quadrupole couplings", "method": {"name": "r²SCAN+U (U = 2.4 eV on Ni)", "program": "our DFT code", "known_error": "In our tests on 74 crystals, none a known magnet or with a U, 83 quadrupole couplings lay typically 10% from the measured ones, but small ones can be far off, and in four salts with nearly degenerate d orbitals Fe's Mössbauer splittings were mostly 1.6 to 3 times too large."}, "notes": ["The gradients are for atoms at rest. Vzz is the tensor's principal value of largest size. A coupling is the size of eQVzz/h, for the isotope's tabulated quadrupole moment Q (Stone, IAEA, INDC(NDS)-0833, 2021). A site's number counts its element's sites in the structure's order.", "The gradients are those of the magnetic state, whose order, uneven filling of the orbitals or slight distortion can give a site a gradient or an asymmetry that the structure's symmetry forbids. Where it makes a site's atoms differ, the largest is given. An NQR line leaves out the hyperfine field of that order, which would split it.", "The remaining notes are on the crystal's structure and ground state.", "r²SCAN+U can choose the wrong magnetic order, or give one to a crystal that really has none."], "caution": "Some of these results are doubtful; see the notes after them.", "structure": {"cell": {"a": 7.161}, "sites": [["Ca", "2a", 0, 0, 0], ["Ni", "6b", 0, 0.5, 0.5], ["Ni", "8c", 0.25, 0.25, 0.25], ["O", "24g", 0, 0.1789, 0.3116]], "relaxed_in": "r²SCAN+U (U = 2.4 eV on Ni)", "starting_structure": "a calculated one from the Open Quantum Materials Database"}, "values": {"sites": {"Ca": {"Vzz_1e21_V_per_m2": 0.0}, "Ni1": {"Vzz_1e21_V_per_m2": 14.1, "asymmetry": 0.14, "isotope": "61Ni", "quadrupole_coupling_size_MHz": 55.1, "highest_NQR_line_MHz": 27.6}, "Ni2": {"Vzz_1e21_V_per_m2": -1.45, "asymmetry": 0.0, "isotope": "61Ni", "quadrupole_coupling_size_MHz": 5.68, "highest_NQR_line_MHz": 2.84}, "O": {"Vzz_1e21_V_per_m2": -13.6, "asymmetry": 0.4, "Vzz_axis": "along ⟨110⟩", "isotope": "17O", "quadrupole_coupling_size_MHz": 8.44, "highest_NQR_line_MHz": 2.46}}}, "ground_state": {"method": "r²SCAN+U", "program": "our DFT code", "energy_above_hull_meV_per_atom": 72, "magnetic_order": "ferromagnetic"}, "notes_on_the_results": {"notes": ["By Löwdin's projections, O's p orbital along the axis of Vzz holds 1.87 electrons, and the two across it 1.56 each on average. These counts move charge from anions to cations, so they compare only between sites with like neighbours, and to about 0.03 electron. In our tests such counts followed large changes of a gradient, but not always those of about 10%.", "The gradient at Ni1 and Ni2 is less sure than the known error says. In our repeats of gradients over 0.3 × 10²¹ V/m² that passed our other checks, our DFT code's and VASP's sizes differed by over a quarter at 17 of 48 sites of Ni and 12 of 44 of Ir, against 4% of all others.", "At Ni1 and Ni2, a coarser mesh of k-points may change the gradient by up to a quarter, or by 0.04 × 10²¹ V/m² where it is small.", "The remaining notes are on the crystal's structure and ground state.", "The Ni ions lie on a symmetry axis and, by a rough count from the net moment, may have their d level partly filled, and no run started from a Jahn–Teller distortion that alternates from ion to ion. So r²SCAN+U could have missed a gap that needs such a distortion, or an order of the orbitals or charges.", "The electrons with a U may settle in several states, and this is the lowest that a search found in this cell.", "The crystal comes out as a metal with its U, which suits insulators: a U favours moments, and an order of charges or orbitals that would open a gap can be missed."]}, "run_times": {"this_property": ["Our DFT code, r²SCAN+U single point with electric field gradients, 2 runs (20 atoms, spin-polarised): 21 s (8×8×8 k-mesh) and 33 s (10×10×10 k-mesh) on 16 vCPUs (AMD EPYC).", "Our DFT code, r²SCAN+U single point (20 atoms, 8×8×8 k-mesh, spin-polarised): 21 s on 16 vCPUs (AMD EPYC).", "Together these used 20 vCPU-minutes."]}}